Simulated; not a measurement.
{"formula": "ScZr2Ti3N6", "space_group": "C2/m", "property": "Bader charges", "method": {"name": "r²SCAN, with Bader's analysis of the density", "program": "our DFT code", "known_error": "In our tests on over 100 crystals, our DFT code's and VASP's mean charges of an element differed by 0.01 e in the median, and by about 0.3 e at most, in perchlorates, where our DFT code's match a calculation with all the electrons."}, "notes": ["A Bader charge is not an oxidation state: in a salt it's usually smaller, and in an alloy it also counts how the atoms share the space.", "Our own script averages the atoms' charges, and gives any maximum of the density on a bond between two like atoms of a non-metal or metalloid to those atoms.", "Electrons between the atoms, as in an electride, count as an atom's unless the density has a maximum there."], "values": {"mean_charges_e": {"Sc": 1.77, "Zr": 2.02, "Ti": 1.84, "N": -1.89}, "mean_basin_volumes_Å3": {"Sc": 8.5, "Zr": 10.9, "Ti": 8.1, "N": 12.2}}, "structure": {"cell": {"a": 13.539, "b": 3.112, "c": 6.218, "beta": 103.12}, "sites": [["Sc", "2a", 0, 0, 0], ["Zr", "4i", 0.3345, 0, 0.6682], ["Ti", "2c", 0, 0, 0.5], ["Ti", "4i", 0.3355, 0, 0.1686], ["N", "4i", 0.1628, 0, 0.5925], ["N", "4i", 0.1688, 0, 0.0731], ["N", "4i", 0.4968, 0, 0.2553]], "relaxed_in": "r²SCAN", "starting_structure": "a calculated one from the Alexandria database"}, "ground_state": {"method": "r²SCAN", "program": "our DFT code", "energy_above_hull_meV_per_atom": 48, "magnetic_order": "none"}, "run_times": {"this_property": ["Our DFT code, r²SCAN single point with Bader charges (12 atoms, 756 k-points): 21 s on 16 vCPUs (Intel Xeon)."]}}